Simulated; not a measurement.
{"formula": "Ti2ZnAl3", "space_group": "Cmmm", "property": "relaxed structure and formation energy", "method": {"name": "r²SCAN", "program": "dft", "known_error": "On alloys and other crystals with few anions or none in our tests, it missed measured formation enthalpies by 0.05 eV per atom and volumes by 1.5% on average. Its competing phases and elements may have used any of our builds. Put on one zero, their energies agreed within 0.13 meV per atom in nine of ten, but about one magnetic run in fifty ended in another state."}, "notes": ["A learned potential took the relaxation's first steps, and DFT finished it. No distortion of lower symmetry was looked for, except any that an order of spins or orbitals brings, so the crystal may be unstable against one.", "The hull is built from a list of measured and predicted phases of these elements, in the same method. Most of those were relaxed by a learned potential and then loosely by DFT, which in a few left the potential's cell as it was.", "In our tests the cohesive energies of 22 transition metals missed by 0.4 eV per atom on average, and a compound carries its elements' errors in proportion.", "The states at the Fermi level are averaged over about 0.1 eV.", "A label such as Al1 counts that element's sites, in the structure's order.", "The formation energy is relative to ω-Ti (lower in r²SCAN than its usual form), hcp Zn and fcc Al."], "caution": "Some of these results are doubtful; see the notes after them.", "structure": {"cell": {"a": 3.861, "b": 12.051, "c": 3.99}, "sites": [["Ti", "4i", 0, 0.34, 0], ["Zn", "2c", 0.5, 0, 0.5], ["Al", "2a", 0, 0, 0], ["Al", "4j", 0, 0.1705, 0.5]], "relaxed_in": "r²SCAN", "before_relaxation": {"source": "a guess, made by putting other elements into another crystal's structure, and relaxing or resizing it with learned potentials", "space_group": "Cmmm", "cell": {"a": 3.851, "b": 12.093, "c": 3.976}, "sites": [["Ti", "4i", 0, 0.3412, 0], ["Zn", "2c", 0.5, 0, 0.5], ["Al", "2a", 0, 0, 0], ["Al", "4j", 0, 0.1698, 0.5]]}}, "values": {"formation_energy_eV_per_atom": -0.434, "energy_above_hull_meV_per_atom": 0, "cohesive_energy_eV_per_atom": 4.04, "band_gap_eV": 0.0, "states_at_fermi_level_per_eV_per_atom": 0.46, "unenhanced_sommerfeld_coefficient_mJ_per_K2_per_mol_of_atoms": 1.09, "density_g_per_cm3": 4.33, "volume_Å3_per_atom": 15.47, "magnetic_order": "none", "dimensions_of_bonding": 3, "is_polar": false, "nearest_neighbours_Å": {"Al–Al": 2.72, "Ti–Al": 2.73, "Ti–Zn": 2.77}, "neighbours": {"Ti": "8 Al (2 at 2.73, 4 at 2.78 and 2 at 2.86 Å), 2 Zn at 2.77 Å and 2 Ti at 2.90 Å [cuboctahedron]", "Zn": "4 Ti at 2.77 Å and 8 Al (4 at 2.78 and 4 at 2.82 Å) [cuboctahedron]", "Al1": "4 Ti at 2.73 Å, 4 Zn at 2.78 Å and 4 Al at 2.86 Å [cuboctahedron]", "Al2": "4 Al (2 at 2.72 and 2 at 2.86 Å), 6 Ti (4 at 2.78 and 2 at 2.86 Å) and 2 Zn at 2.82 Å [cuboctahedron]"}, "shortest_distances_of_other_pairs_Å": {"Zn–Zn": 3.86}, "lowest_mixture_of_other_formulas": [{"formula": "Ti2Zn3Al3", "space_group": "Pmmm", "share_of_atoms": 0.444, "formation_energy_eV_per_atom": -0.397, "structure_is_from": "OQMD"}, {"formula": "TiAl2", "space_group": "I4_1/amd", "share_of_atoms": 0.333, "formation_energy_eV_per_atom": -0.471, "structure_is_from": "the Materials Project"}, {"formula": "TiAl", "space_group": "P4/mmm", "share_of_atoms": 0.222, "formation_energy_eV_per_atom": -0.444, "structure_is_from": "the Materials Project"}], "energy_above_that_mixture_meV_per_atom": -3}, "notes_on_the_results": {"notes": ["Learned potentials relaxed some other structures of this formula and put them higher, and DFT didn't calculate them, so one may still be lower. The nearest is in space group R-3m, and is estimated to lie about 40 meV per atom higher.", "The relaxed crystal is itself among the listed phases, one built by analogy with a form of Ti₂ZnGa₃.", "No lower state came from starting with parallel or opposed spins."]}, "run_times": {"relaxation_and_ground_state": ["The learned potential PET-MAD, first guess at the structure, which DFT may not use (6 atoms): 16 s on 4 vCPUs (AMD EPYC).", "r²SCAN single point, 12 runs: from 6 s (6 atoms, 324 k-points, light settings) to 18 s (12 atoms, 200 k-points, spin-polarised, light settings) on 4 vCPUs (AMD EPYC), summing to 2.2 min.", "r²SCAN single point (12 atoms, 200 k-points, spin-polarised, light settings): 12 s on 16 vCPUs (AMD EPYC).", "r²SCAN relaxation (6 atoms, 400 k-points, 5 steps): 15 s on 4 vCPUs (AMD EPYC).", "r²SCAN single point with band energies (6 atoms, 480 k-points, bands at 369 k-points): 8 s on 16 vCPUs (AMD EPYC).", "Together these used 16 vCPU-minutes."]}}